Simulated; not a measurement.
{"formula": "CsNaBe2F6", "space_group": "C2/c", "property": "electric field gradients and quadrupole couplings", "method": {"name": "r²SCAN", "program": "dft", "known_error": "In our tests on 74 crystals, 83 quadrupole couplings of various elements lay typically 10% from the measured ones, and within 25% four times in five, though small ones can be far off."}, "notes": ["The gradients are for atoms at rest. Vzz is the tensor's principal value of largest size. A coupling is the size of eQVzz/h, for the isotope's tabulated quadrupole moment Q (Stone, IAEA, INDC(NDS)-0833, 2021). A site's number counts its element's sites in the structure's order.", "The remaining notes are on the crystal's structure and ground state.", "The gap of a halide in r²SCAN is typically 25 to 35% too narrow, by our tests."], "caution": "Some of these results are doubtful; see the notes after them.", "values": {"sites": {"Cs": {"Vzz_1e21_V_per_m2": -0.25, "asymmetry": 0.43, "isotope": "133Cs", "quadrupole_coupling_size_MHz": 0.02, "highest_NQR_line_MHz": 0.004}, "Na": {"Vzz_1e21_V_per_m2": -1.16, "asymmetry": 0.81, "Vzz_axis": "at 15° to its shortest bond (to F)", "isotope": "23Na", "quadrupole_coupling_size_MHz": 2.91, "highest_NQR_line_MHz": 1.61}, "Be": {"Vzz_1e21_V_per_m2": -0.46, "asymmetry": 0.32, "isotope": "9Be", "quadrupole_coupling_size_MHz": 0.59, "highest_NQR_line_MHz": 0.3}, "F1": {"Vzz_1e21_V_per_m2": 5.81, "asymmetry": 0.19}, "F2": {"Vzz_1e21_V_per_m2": 6.66, "asymmetry": 0.24}, "F3": {"Vzz_1e21_V_per_m2": 9.55, "asymmetry": 0.09}}}, "structure": {"cell": {"a": 10.218, "b": 10.611, "c": 5.25, "beta": 99.01}, "sites": [["Cs", "4e", 0, 0.1934, 0.25], ["Na", "4e", 0, 0.6, 0.25], ["Be", "8f", 0.2252, 0.0764, 0.8121], ["F", "8f", 0.1245, 0.4323, 0.1387], ["F", "8f", 0.1593, 0.2039, 0.7759], ["F", "8f", 0.1747, 0.004, 0.0502]], "relaxed_in": "r²SCAN", "starting_structure": "a calculated one from the Alexandria database"}, "ground_state": {"method": "r²SCAN", "program": "dft", "energy_above_hull_meV_per_atom": 35, "magnetic_order": "none"}, "notes_on_the_results": {"notes": ["Where the asymmetry is near 1, Vzz's sign and axis say little."]}, "run_times": {"this_property": ["r²SCAN single point with electric field gradients (20 atoms, 144 k-points): 8 s on 16 vCPUs (Intel Xeon)."]}}